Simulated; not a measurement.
{"formula": "Ca2ScOsO6", "space_group": "P2_1/c", "property": "lattice thermal conductivity", "of": {"temperature_K": 600}, "method": {"name": "the phonons' Boltzmann equation with three-phonon, four-phonon and isotope scattering but none by spins, and wave-like tunnelling between branches, on forces from r²SCAN", "program": "The DFT code, phono3py 4.13 and FourPhonon 1.3, with our own scripts for the force constants", "known_error": "In our test of r²SCAN near 300 K on 7 crystals with such strongly damped phonons, it was typically a factor of 1.4 from the measured value, and mostly too low. None of those was a metal or a magnet, or held hydrogen."}, "notes": ["The crystal is taken as perfectly ordered, and any mixing of its elements on one kind of site, as in a solid solution, would usually lower the conductivity, and greatly if their masses differ widely.", "The conductivity is a mean over directions, for the perfect lattice as it is at 0 K, whether or not that survives to this temperature.", "The force constants were fitted to the forces in 70 randomly displaced supercells, with Born charges found by perturbation theory with PBEsol+U, on the crystal as relaxed in that, with a U of 2.5 eV on Os.", "The forces are those of the antiferromagnetic state that was calculated, at 0 K. Heat that the spins carry is left out, and so is their scattering of phonons. That scattering would lower the lattice's part, above all where the spins are disordered. In our test at 300 K, MnF₂, MnO and MnTe, and NiO and Fe₂O₃ with a U, came out at 0.7 to 1.4 times their measured conductivities, but Cr₂O₃ at 3.4 times.", "The strongest bonds set the cubic forces' share, which says little of a loosely held atom.", "The carriers' medians are weighted by the heat that each mode carries, and that of the free path needn't be the product of the other two. These medians follow whichever modes still carry the heat, so more scattering can raise them.", "Branches are counted from the lowest at each wavevector.", "The phonons' mesh has 315 wavevectors, and a listed mode's share of the heat is that of all its equivalent wavevectors together. The modes nearest Γ also stand for the longer waves that the mesh misses, so their shares, and those of the lowest frequencies, depend on the mesh.", "Tunnelling between branches is in the conductivity, and is left out of the shares of the heat and of the medians.", "An element's sites are numbered in the order in which the structure lists them.", "The heat capacity and the diffusivity too are the vibrations' alone.", "Wavevectors q are in the reciprocal axes of the conventional cell.", "The values leave out spin–orbit coupling.", "The remaining notes are on the crystal's structure and ground state.", "With spin–orbit coupling a gap in r²SCAN is usually too narrow, so it needn't be nearer the real one than the gap without.", "The magnetic orders were compared without spin–orbit coupling, which is strong on Os, and can change which is lowest.", "r²SCAN can choose the wrong magnetic order, or give one to a crystal that really has none."], "caution": "Some of these results are doubtful; see the notes after them.", "structure": {"cell": {"a": 5.449, "b": 5.615, "c": 9.495, "beta": 124.85}, "sites": [["Ca", "4e", 0.2627, 0.0529, 0.7497], ["Sc", "2a", 0, 0, 0], ["Os", "2d", 0.5, 0, 0.5], ["O", "4e", 0.1652, 0.0299, 0.2581], ["O", "4e", 0.2573, 0.6963, 0.0476], ["O", "4e", 0.3579, 0.2118, 0.0501]], "relaxed_in": "r²SCAN", "starting_structure": "a calculated one from the Materials Project"}, "values": {"conductivity_W_per_m_K": 3.4, "conductivity_by_axis_W_per_m_K": {"a": 3.3, "b": 3.3, "c": 3.5}, "principal_conductivities_W_per_m_K": [3.3, 3.3, 3.6], "isotopically_pure_conductivity_W_per_m_K": 3.4, "conductivity_in_100_nm_grains_W_per_m_K": 2.8, "conductivity_by_axis_within_one_100_nm_grain_W_per_m_K": {"a": 2.7, "b": 2.8, "c": 2.8}, "frequency_below_which_heat_is_carried_in_100_nm_grains_cm-1": {"50%": 83, "90%": 201}, "percent_of_heat_by_the_lowest_three_branches_in_100_nm_grains": 73, "lattice_thermal_diffusivity_mm2_per_s": 1.1, "isochoric_heat_capacity_MJ_per_m3_K": 3.24, "heat_carriers": {"median_free_path_nm": 18, "median_speed_km_per_s": 3.5, "median_lifetime_ps": 4.6, "percent_of_heat_capacity_that_carries_half_the_heat": 0.54}, "frequency_below_which_heat_is_carried_cm-1": {"50%": 77, "90%": 175}, "percent_of_heat_by_frequency_cm-1": {"0 to 50": 23, "50 to 100": 51, "100 to 150": 14, "150 to 200": 4, "200 to 250": 2, "250 to 300": 1, "over 300": 4}, "percent_of_heat_by_branch": {"1": 28, "2": 23, "3": 27, "4": 5, "5": 3, "6": 1, "7 to 60": 13}, "modes_that_carry_the_most_heat": [{"branch": 3, "at": "q = (1/9, 0, −1/5)", "equivalent_wavevectors": 2, "frequency_cm-1": 53, "speed_km_per_s": 6.5, "lifetime_ps": 11, "percent_of_heat": 3.1}, {"branch": 3, "at": "q = (1/9, 0, 0)", "equivalent_wavevectors": 2, "frequency_cm-1": 55, "speed_km_per_s": 6.4, "lifetime_ps": 10, "percent_of_heat": 3.0}, {"branch": 3, "at": "q = (0, 0, 1/5)", "equivalent_wavevectors": 2, "frequency_cm-1": 63, "speed_km_per_s": 7.0, "lifetime_ps": 8.6, "percent_of_heat": 3.0}, {"branch": 3, "at": "q = (0, 1/7, 1/5)", "equivalent_wavevectors": 4, "frequency_cm-1": 84, "speed_km_per_s": 6.5, "lifetime_ps": 5.5, "percent_of_heat": 3.0}, {"branch": 3, "at": "q = (0, 1/7, 0)", "equivalent_wavevectors": 2, "frequency_cm-1": 60, "speed_km_per_s": 6.8, "lifetime_ps": 7.6, "percent_of_heat": 2.8}, {"branch": 3, "at": "q = (1/9, 1/7, −1/5)", "equivalent_wavevectors": 4, "frequency_cm-1": 82, "speed_km_per_s": 6.5, "lifetime_ps": 5.2, "percent_of_heat": 2.8}, {"branch": 3, "at": "q = (1/9, 1/7, 0)", "equivalent_wavevectors": 4, "frequency_cm-1": 83, "speed_km_per_s": 6.3, "lifetime_ps": 4.7, "percent_of_heat": 2.4}, {"branch": 1, "at": "q = (1/9, 0, −1/5)", "equivalent_wavevectors": 2, "frequency_cm-1": 31, "speed_km_per_s": 3.9, "lifetime_ps": 23, "percent_of_heat": 2.3}], "heat_capacity_weighted_anharmonic_linewidth_percent_of_frequency": 4.3, "cubic_forces_at_classical_thermal_displacements_percent_of_harmonic": 22, "four_phonon_percent_of_heat_carrying_phonons_scattering": 12, "tunnelling_percent_of_conductivity": 20}, "ground_state": {"method": "r²SCAN", "program": "dft", "energy_above_hull_meV_per_atom": 0, "magnetic_order": "antiferromagnetic"}, "notes_on_the_results": {"notes": ["The direction of the lowest principal value lies 4° from a.", "The conductivity would be 12% higher without four-phonon scattering, and unchanged in the relaxation-time approximation.", "Our own correction for the longest sound waves, which phono3py's mesh samples poorly, gives 14% of the conductivity.", "The grains' walls are taken to scatter every phonon. The conductivity in grains includes 0.68 W/(m K) of tunnelling, which was calculated again with the walls' scattering added to the modes' widths. The values by axis within one grain include tunnelling.", "Tunnelling isn't calculated again for the mean values without four-phonon scattering and with one isotope of each element, but is held at 0.67 W/(m K).", "By the fitted force constants, the lowest optical mode at Γ is 102 cm⁻¹, moving the atoms mostly along a, with 59% of its kinetic energy on Os, 21% on O (11% on O2) and 14% on Ca; and the lowest mode of the waves that double the cell, at q = (0, 0, 1/2), is 72 cm⁻¹, moving the atoms mostly along a, with 50% of its kinetic energy on Os, 22% on O, 17% on Ca and 11% on Sc. A mode can be low because its atoms are heavy, so these shares needn't show which atom is held most loosely.", "At 600 K its phonons are strongly damped. Heat then also shifts their frequencies, which is left out, and can change the value by a third or more.", "A separate calculation of its harmonic spectrum, by frozen waves, found no imaginary mode at its own wavevectors.", "The remaining notes are on the crystal's structure and ground state.", "Without a U, the gap in r²SCAN of a compound with moments on an open d shell can be several times too narrow."]}, "run_times": {"this_property": ["Drawing of randomly displaced supercells: 2 s on 4 vCPUs (AMD EPYC).", "r²SCAN single point, 74 runs (spin-polarised): from 20 s (60 atoms, 12 k-points) to 91 s (100 atoms, 2×2×2 k-mesh) on 16 vCPUs, summing to 47 min.", "PBEsol+U single point (20 atoms, 36 k-points, spin-polarised): 16 s on 4 vCPUs (AMD EPYC).", "PBEsol+U single point, 2 runs (20 atoms, spin-polarised): 20 s (192 k-points) and 21 s (168 k-points) on 16 vCPUs (AMD EPYC).", "PBEsol+U relaxation (20 atoms, 72 k-points, spin-polarised, 5 steps): 17 s on 16 vCPUs (AMD EPYC).", "PBEsol+U single point with band energies, 2 runs (20 atoms, 168 k-points, spin-polarised): 21 s (bands at 33 k-points) and 46 s (bands at 280 k-points) on 16 vCPUs (AMD EPYC).", "PBEsol+U DFPT permittivity and Born charges with their ground state (20 atoms, 96 k-points, further k-points of its own for the field's response, spin-polarised): 2.0 min on 16 vCPUs (AMD EPYC).", "phono3py and FourPhonon, phonon Boltzmann transport with three-phonon scattering and randomly sampled four-phonon processes, after a fit of force constants to given forces (20 atoms, 315 three-phonon q-points): 5.4 min on 16 vCPUs (AMD EPYC).", "Together these used 15 vCPU-hours."]}}